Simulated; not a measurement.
{"formula": "Sr3Ga4O9", "space_group": "P-1", "property": "Seebeck coefficient against doping and temperature", "of": {"carriers": "electrons"}, "method": {"name": "Boltzmann equation at a constant relaxation time, on r²SCAN's bands with spin–orbit coupling", "program": "The DFT code and BoltzTraP2 26.3.1", "known_error": "In our only tests with gaps over 1 eV in r²SCAN, on three oxides and TiCoSb, whose gaps reach 2.2 eV, it fell short of all 14 measured coefficients, typically by a third. Our checks add no k-points between the lines that a note describes, so a value can occasionally be off by several times what they show, above all where many bands cross near an edge, as in a supercell."}, "notes": ["Each mass is that of one parabolic band with as many electrons and the same conductivity or Seebeck coefficient.", "The values without an axis are for grains of all orientations side by side. In so low a symmetry the axes are the conductivity's principal ones, which are found anew at each doping and temperature.", "While one sign of carrier conducts, the coefficient depends on how the relaxation time changes with energy, and not on its length. The second set of values has scattering in proportion to the density of states, which in doped crystals missed measurements by more, nearly always falling short, and sometimes had the wrong sign.", "The highest power factor is sought among the dopings of 10¹⁷ to 10²¹ per cm³ that give the coefficient the carriers' own sign, and leave the Fermi level within 0.5 eV of the gap.", "Doping only moves the Fermi level in the static crystal's bands, which is crude at 10²¹ per cm³. Phonon drag and polarons are left out, and whether the crystal can be so doped or so heated isn't calculated.", "The remaining notes are on the crystal's structure and ground state.", "The gap in r²SCAN is typically 20 to 30% too narrow, by our tests."], "caution": "Some of these results are doubtful; see the notes after them.", "structure": {"cell": {"a": 6.752, "b": 8.037, "c": 9.721, "alpha": 85.1, "beta": 72.56, "gamma": 74.36}, "sites": [["Sr", "2i", 0.0587, 0.0521, 0.1889], ["Sr", "2i", 0.1855, 0.5684, 0.177], ["Sr", "2i", 0.3132, 0.2148, 0.4605], ["Ga", "2i", 0.2511, 0.7496, 0.4434], ["Ga", "2i", 0.3355, 0.5515, 0.7336], ["Ga", "2i", 0.3906, 0.1709, 0.8006], ["Ga", "2i", 0.4388, 0.8055, 0.919], ["O", "2i", 0.0195, 0.8168, 0.3761], ["O", "2i", 0.206, 0.3734, 0.7632], ["O", "2i", 0.2171, 0.7409, 0.6383], ["O", "2i", 0.2425, 0.0155, 0.8984], ["O", "2i", 0.292, 0.2423, 0.2027], ["O", "2i", 0.3016, 0.6359, 0.9123], ["O", "2i", 0.377, 0.5223, 0.371], ["O", "2i", 0.4104, 0.801, 0.1143], ["O", "2i", 0.4368, 0.8973, 0.3849]], "relaxed_in": "r²SCAN", "starting_structure": "a calculated one from the Materials Project"}, "values": {"net_doping_per_cm3": [1e+18, 1e+19, 1e+20, 1e+21], "seebeck_coefficient_microvolt_per_K": {"300 K": [-370, -183, -54, null], "600 K": [-461, -266, -102, null], "900 K": [-514, -318, -140, null]}, "seebeck_coefficient_with_scattering_by_density_of_states_microvolt_per_K": {"300 K": [-326, -144, -33, null], "600 K": [-413, -221, -68, null], "900 K": [-464, -269, -99, null]}, "seebeck_coefficient_by_axis_microvolt_per_K": {"best conducting": {"300 K": [-370, -183, -54, null], "600 K": [-461, -267, -102, null], "900 K": [-515, -319, -141, null]}, "second": {"300 K": [-370, -183, -54, null], "600 K": [-460, -266, -102, null], "900 K": [-514, -318, -140, null]}, "third": {"300 K": [-370, -183, -54, null], "600 K": [-461, -266, -102, null], "900 K": [-514, -318, -140, null]}}, "conductivity_over_relaxation_time_1e18_per_ohm_m_s": {"300 K": [0.072, 0.72, 6.7, null], "600 K": [0.07, 0.7, 6.6, null], "900 K": [0.068, 0.68, 6.5, null]}, "conductivity_over_relaxation_time_by_axis_1e18_per_ohm_m_s": {"best conducting": {"300 K": [0.075, 0.75, 7.1, null], "600 K": [0.073, 0.73, 7.0, null], "900 K": [0.071, 0.71, 6.8, null]}, "second": {"300 K": [0.071, 0.7, 6.6, null], "600 K": [0.069, 0.68, 6.5, null], "900 K": [0.067, 0.66, 6.4, null]}, "third": {"300 K": [0.07, 0.69, 6.5, null], "600 K": [0.068, 0.68, 6.4, null], "900 K": [0.066, 0.66, 6.3, null]}}, "fermi_level_above_the_conduction_band_bottom_eV": {"300 K": [-0.04, 0.03, 0.19, null], "600 K": [-0.15, -0.02, 0.18, null], "900 K": [-0.27, -0.08, 0.16, null]}, "conductivity_mass_in_electron_masses": {"300 K": [0.39, 0.39, 0.42, null], "600 K": [0.4, 0.41, 0.42, null], "900 K": [0.42, 0.42, 0.43, null]}, "seebeck_mass_in_electron_masses": {"300 K": [0.38, 0.38, 0.39, null], "600 K": [0.39, 0.39, 0.4, null], "900 K": [0.39, 0.39, 0.4, null]}, "highest_power_factor_over_relaxation_time_1e10_W_per_m_K2_s": {"300 K": 2.6, "600 K": 7.1, "900 K": 13}, "doping_at_that_power_factor_per_cm3": {"300 K": 2e+19, "600 K": 6e+19, "900 K": 1e+20}, "seebeck_coefficient_at_that_power_factor_microvolt_per_K": {"300 K": -132, "600 K": -132, "900 K": -136}, "gap_of_these_bands_eV": 3.55}, "ground_state": {"method": "r²SCAN", "program": "dft", "energy_above_hull_meV_per_atom": 0, "magnetic_order": "none"}, "notes_on_the_results": {"notes": ["The bands have a gap of 3.55 eV, against a gap of 3.55 eV without spin–orbit coupling.", "Within 0.3 eV of their bottom, the conduction bands have minima at Γ (one valley).", "The sums count the calculated bands' states within 1.2 eV of the band edges, with BoltzTraP2's limit on the Fermi function's argument (fd._FD_XMAX) set to 60. For the second set, our script finds the mean squared velocity at each energy in bins of 0.005 meV, on up to eight randomly shifted k-meshes.", "BoltzTraP2 interpolated the bands from 542 k-points that symmetry leaves distinct, and misses further points near the edges by about 1 meV. The crystal's lattice planes lie up to 9.3 Å apart, so each k-point near a band edge was put on a line of 12 across the zone, at right angles to those planes. As a check, the sums were repeated with lines of half as many, and with a Fourier series that is smoother from one line to the next, each time with other random shifts. That changes the given tables of Seebeck coefficients and conductivities by 3% or less, with a coefficient's size taken as at least 86 μV/K and at most 500.", "A null Seebeck coefficient at one doping is where the Fermi level would lie over 0.5 eV beyond the gap, which wasn't calculated."]}, "run_times": {"this_property": ["r²SCAN+SOC single point with band energies, 6 runs (32 atoms, 24 k-points): from 86 s (bands at 53 k-points) to 7.1 min (bands at 132 k-points) on 16 vCPUs, summing to 20 min.", "BoltzTraP2, band interpolation and Boltzmann transport, 3 runs (32 atoms, 26 bands): from 25 s (542 irreducible k-points) to 29 s (383 irreducible k-points) on 4 vCPUs (AMD EPYC), summing to 83 s.", "BoltzTraP2, band interpolation and search for valleys (32 atoms, 26 bands, 152 irreducible k-points): 3 s on 4 vCPUs (Intel Xeon).", "Together these used 5.3 vCPU-hours."]}}